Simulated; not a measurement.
{"series": "elimination from an adsorbed fragment, as the crystal changes (reaction: CH₃* + H* → CH₂* + H₂(g); face: (0001); cover of the other sites: H; site: two neighbouring top atoms)", "what_changes": "the crystal", "about": "These values are gathered from the members' own records, and the series may have further members that aren't given here. A pair of members is compared in the methods that have both. The methods disagree on it if two put it in opposite orders, each by more than any stated margin, and it's otherwise too close to tell if one is within that margin. Signs are counted likewise. A percentage is null where the mean size is within the margin. Agreement between methods doesn't show that they're right.", "quantities": [{"quantity": "the barrier from the lowest earlier minimum on the surface to the saddle, in eV", "methods_and_checks": ["Plane-wave PAW DFT on slabs in the DFT code, with no zero-point terms. A learned potential proposed the structures, r²SCAN+rVV10 converged them, and any other method is a single point on those. This sort of step hasn't been checked against measurements. Where 17 of our saddles' energies from the gas were set against experiments, mostly for small molecules on silicon and metals, r²SCAN+rVV10 was off by 0.38 eV on average (70% of their mean size), and too low in 16. On the same structures the error was 0.30 eV (55%) in rev-vdW-DF2, 0.28 eV (51%) in RPBE. RPBE has no dispersion term, so can put a state that dispersion binds, as it does a large adsorbed molecule, far too high. The methods' agreement is therefore also counted without it."], "members": [{"member": "GaN, at two neighbouring top atoms (Ga–CH₃ and Ga–H), with one top atom in four uncovered", "r²SCAN+rVV10": 2.4, "HSE06-D3(BJ)": 2.46, "rev-vdW-DF2": 2.32, "RPBE": 2.45, "ωB97M-V": 2.68}, {"member": "InN, at two neighbouring top atoms (In–CH₃ and In–H), with one top atom in four uncovered", "r²SCAN+rVV10": 2.16, "HSE06-D3(BJ)": 2.3, "rev-vdW-DF2": 2.11, "RPBE": 2.26, "ωB97M-V": 2.49}], "agreement": {"margin": 0.03, "all methods but RPBE": {"on_each_member's_sign": {"agree": 2, "disagree": 0}, "on_each_pair's_order": {"agree": 1, "disagree": 0}}, "all methods": {"on_each_member's_sign": {"agree": 2, "disagree": 0}, "on_each_pair's_order": {"agree": 1, "disagree": 0}}, "HSE06-D3(BJ) against r²SCAN+rVV10": {"on_each_member's_sign": {"agree": 2, "disagree": 0}, "on_each_pair's_order": {"agree": 1, "disagree": 0}, "mean_difference": 0.1, "mean_absolute_difference_as_percent_of_the_mean_size": 4.4, "mean_absolute_difference_in_changes_between_members_as_percent_of_their_mean_size": 33.3}, "rev-vdW-DF2 against r²SCAN+rVV10": {"on_each_member's_sign": {"agree": 2, "disagree": 0}, "on_each_pair's_order": {"agree": 1, "disagree": 0}, "mean_difference": -0.065, "mean_absolute_difference_as_percent_of_the_mean_size": 2.9, "mean_absolute_difference_in_changes_between_members_as_percent_of_their_mean_size": 12.5}, "ωB97M-V against r²SCAN+rVV10": {"on_each_member's_sign": {"agree": 2, "disagree": 0}, "on_each_pair's_order": {"agree": 1, "disagree": 0}, "mean_difference": 0.305, "mean_absolute_difference_as_percent_of_the_mean_size": 13.4, "mean_absolute_difference_in_changes_between_members_as_percent_of_their_mean_size": 20.8}, "RPBE against r²SCAN+rVV10": {"on_each_member's_sign": {"agree": 2, "disagree": 0}, "on_each_pair's_order": {"agree": 1, "disagree": 0}, "mean_difference": 0.075, "mean_absolute_difference_as_percent_of_the_mean_size": 3.3, "mean_absolute_difference_in_changes_between_members_as_percent_of_their_mean_size": 20.8}}}, {"quantity": "the largest rise on the whole way from the reactants to the products, any desorption included, in eV", "methods_and_checks": ["Plane-wave PAW DFT on slabs in the DFT code, with no zero-point terms. A learned potential proposed the structures, r²SCAN+rVV10 converged them, and any other method is a single point on those. This sort of step hasn't been checked against measurements. Where 17 of our saddles' energies from the gas were set against experiments, mostly for small molecules on silicon and metals, r²SCAN+rVV10 was off by 0.38 eV on average (70% of their mean size), and too low in 16. On the same structures the error was 0.30 eV (55%) in rev-vdW-DF2, 0.28 eV (51%) in RPBE. RPBE has no dispersion term, so can put a state that dispersion binds, as it does a large adsorbed molecule, far too high. The methods' agreement is therefore also counted without it."], "members": [{"member": "GaN, at two neighbouring top atoms (Ga–CH₃ and Ga–H), with one top atom in four uncovered", "r²SCAN+rVV10": 2.4, "HSE06-D3(BJ)": 2.46, "rev-vdW-DF2": 2.32, "RPBE": 2.45, "ωB97M-V": 2.68}, {"member": "InN, at two neighbouring top atoms (In–CH₃ and In–H), with one top atom in four uncovered", "r²SCAN+rVV10": 2.16, "HSE06-D3(BJ)": 2.3, "rev-vdW-DF2": 2.11, "RPBE": 2.26, "ωB97M-V": 2.49}], "agreement": {"margin": 0.03, "all methods but RPBE": {"on_each_member's_sign": {"agree": 2, "disagree": 0}, "on_each_pair's_order": {"agree": 1, "disagree": 0}}, "all methods": {"on_each_member's_sign": {"agree": 2, "disagree": 0}, "on_each_pair's_order": {"agree": 1, "disagree": 0}}, "HSE06-D3(BJ) against r²SCAN+rVV10": {"on_each_member's_sign": {"agree": 2, "disagree": 0}, "on_each_pair's_order": {"agree": 1, "disagree": 0}, "mean_difference": 0.1, "mean_absolute_difference_as_percent_of_the_mean_size": 4.4, "mean_absolute_difference_in_changes_between_members_as_percent_of_their_mean_size": 33.3}, "rev-vdW-DF2 against r²SCAN+rVV10": {"on_each_member's_sign": {"agree": 2, "disagree": 0}, "on_each_pair's_order": {"agree": 1, "disagree": 0}, "mean_difference": -0.065, "mean_absolute_difference_as_percent_of_the_mean_size": 2.9, "mean_absolute_difference_in_changes_between_members_as_percent_of_their_mean_size": 12.5}, "ωB97M-V against r²SCAN+rVV10": {"on_each_member's_sign": {"agree": 2, "disagree": 0}, "on_each_pair's_order": {"agree": 1, "disagree": 0}, "mean_difference": 0.305, "mean_absolute_difference_as_percent_of_the_mean_size": 13.4, "mean_absolute_difference_in_changes_between_members_as_percent_of_their_mean_size": 20.8}, "RPBE against r²SCAN+rVV10": {"on_each_member's_sign": {"agree": 2, "disagree": 0}, "on_each_pair's_order": {"agree": 1, "disagree": 0}, "mean_difference": 0.075, "mean_absolute_difference_as_percent_of_the_mean_size": 3.3, "mean_absolute_difference_in_changes_between_members_as_percent_of_their_mean_size": 20.8}}}, {"quantity": "the reaction energy, in eV", "methods_and_checks": ["Plane-wave PAW DFT on slabs in the DFT code, with no zero-point terms. A learned potential proposed the structures, r²SCAN+rVV10 converged them, and any other method is a single point on those. This sort of step hasn't been checked against measurements. Where 17 of our saddles' energies from the gas were set against experiments, mostly for small molecules on silicon and metals, r²SCAN+rVV10 was off by 0.38 eV on average (70% of their mean size), and too low in 16. On the same structures the error was 0.30 eV (55%) in rev-vdW-DF2, 0.28 eV (51%) in RPBE. RPBE has no dispersion term, so can put a state that dispersion binds, as it does a large adsorbed molecule, far too high. The methods' agreement is therefore also counted without it."], "members": [{"member": "GaN, at two neighbouring top atoms (Ga–CH₃ and Ga–H), with one top atom in four uncovered", "r²SCAN+rVV10": 1.85, "HSE06-D3(BJ)": 1.93, "rev-vdW-DF2": 1.66, "RPBE": 1.51, "ωB97M-V": 1.94}, {"member": "InN, at two neighbouring top atoms (In–CH₃ and In–H), with one top atom in four uncovered", "r²SCAN+rVV10": 1.53, "HSE06-D3(BJ)": 1.66, "rev-vdW-DF2": 1.38, "RPBE": 1.29, "ωB97M-V": 1.69}], "agreement": {"margin": 0.03, "all methods but RPBE": {"on_each_member's_sign": {"agree": 2, "disagree": 0}, "on_each_pair's_order": {"agree": 1, "disagree": 0}}, "all methods": {"on_each_member's_sign": {"agree": 2, "disagree": 0}, "on_each_pair's_order": {"agree": 1, "disagree": 0}}, "HSE06-D3(BJ) against r²SCAN+rVV10": {"on_each_member's_sign": {"agree": 2, "disagree": 0}, "on_each_pair's_order": {"agree": 1, "disagree": 0}, "mean_difference": 0.105, "mean_absolute_difference_as_percent_of_the_mean_size": 6.2, "mean_absolute_difference_in_changes_between_members_as_percent_of_their_mean_size": 15.6}, "rev-vdW-DF2 against r²SCAN+rVV10": {"on_each_member's_sign": {"agree": 2, "disagree": 0}, "on_each_pair's_order": {"agree": 1, "disagree": 0}, "mean_difference": -0.17, "mean_absolute_difference_as_percent_of_the_mean_size": 10.1, "mean_absolute_difference_in_changes_between_members_as_percent_of_their_mean_size": 12.5}, "ωB97M-V against r²SCAN+rVV10": {"on_each_member's_sign": {"agree": 2, "disagree": 0}, "on_each_pair's_order": {"agree": 1, "disagree": 0}, "mean_difference": 0.125, "mean_absolute_difference_as_percent_of_the_mean_size": 7.4, "mean_absolute_difference_in_changes_between_members_as_percent_of_their_mean_size": 21.9}, "RPBE against r²SCAN+rVV10": {"on_each_member's_sign": {"agree": 2, "disagree": 0}, "on_each_pair's_order": {"agree": 1, "disagree": 0}, "mean_difference": -0.29, "mean_absolute_difference_as_percent_of_the_mean_size": 17.2, "mean_absolute_difference_in_changes_between_members_as_percent_of_their_mean_size": 31.3}}}]}